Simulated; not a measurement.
{"material": "amorphous Si₀.₈Al₀.₂O₁.₉ on GaN", "family": "amorphous insulators on GaN and silicon carbide", "design": {"channel": "GaN", "host": "Si", "guest": "Al", "share": 0.2, "nitrogen": 0}, "what": "one cell of amorphous Si₀.₈Al₀.₂O₁.₉", "formula": "Al8O76Si32", "method": "Quenched from the melt with the learned potential PET-MAD, which also gave the vibrations, and relaxed with its cell in r²SCAN (our DFT code). The gap with vibrations is from one snapshot, so its difference from the gap at rest is noisy. A gap is at Γ. It passes over one filled level for every 20 anions, and up to as many empty ones that are spread over fewer than ten atoms. The optical permittivity is from r²SCAN in VASP.", "check_against_measurements": {"summary": "Barriers for holes were compared with 18 photoemission values from three groups, mostly of simple oxides on GaN. A change of insulator within one group's values was 0.63 eV off, against 1.03 eV for predicting no change, but among the metal oxides alone it was hardly better than predicting no change. Barriers for electrons failed the same check (1.6 eV off, no better than no change), and oxynitrides, the interface's own dipole and the other properties are unchecked.", "properties": {"barrier for holes": {"bar": "missed, with an error in a change of 0.63 eV, where 0.5 was allowed and predicting no change gives 1.03", "least_change_taken_as_resolved": "0.65 eV"}}, "failed": {"barrier for electrons": "an error in a change of 1.63 eV, against a bar of 0.50 and 1.60 for predicting no change"}}, "known_limit": "Against 12 measured cases on GaN and SiC, ten of this method's conduction edges were within about 0.8 eV, as often high as low. MgO's was about 3 eV too low, and that of an oxide of Al and Ti 1.5 eV too high. So a change in the barrier for electrons between insulators was no better than predicting none.", "caveats": ["By our own rule, a cell is partly crystallised if its cations' strongest Bragg peak is over half a perfect crystal's. Glassy ones have 0.15 to 0.4 of it, and some lie between.", "The hybrid's gaps of these glasses can miss those of real films by about 2 eV either way. Silica's is 9.9 eV against a measured 8.9 (Afanas'ev and Stesmans, 2000), and MgO's barriers on GaN are 2.3 eV for holes and 0.1 for electrons, against a measured 1.2 and 2.8 (Supardan and colleagues, 2019)."], "quench_ps": 13.8, "partly_crystallised": false, "density_g_cm3": 2.165, "optical_permittivity_zz": 2.111, "gap_ev": {"r2scan": 5.516, "hse06": 6.62, "dielectric_dependent_pbe0": 9.702, "dielectric_dependent_pbe0_with_vibrations": 9.284}, "cations": {"Al": {"anions_around": 3.875, "median_bond_angstrom": 1.728}, "Si": {"anions_around": 4.0, "median_bond_angstrom": 1.617}}, "largest_force_left_ev_angstrom": 0.042, "structure_from_learned_potential": {"lattice_angstrom": [[12.109, 0.0, 0.0], [0.0, 12.109, 0.0], [0.0, 0.0, 12.109]], "sites_fractional": [["O", 0.7412, 0.9471, 0.011], ["O", 0.3558, 0.1356, 0.7414], ["O", 0.4988, 0.0636, 0.31], ["O", 0.0194, 0.7446, 0.4572], ["O", 0.6359, 0.6616, 0.2543], ["O", 0.6447, 0.3646, 0.5514], ["O", 0.9564, 0.621, 0.7896], ["Si", 0.0342, 0.526, 0.741], ["O", 0.4619, 0.3647, 0.3059], ["O", 0.6036, 0.8661, 0.537], ["O", 0.5416, 0.4822, 0.7006], ["O", 0.4513, 0.124, 0.5356], ["O", 0.3601, 0.5941, 0.6604], ["O", 0.5549, 0.8866, 0.1996], ["Si", 0.4616, 0.7146, 0.9452], ["O", 0.356, 0.6623, 0.0106], ["Si", 0.1391, 0.6902, 0.4656], ["Si", 0.8578, 0.6539, 0.8766], ["O", 0.0273, 0.1592, 0.1025], ["O", 0.8572, 0.787, 0.9019], ["O", 0.2263, 0.9272, 0.0271], ["Si", 0.3823, 0.4146, 0.402], ["Si", 0.5143, 0.1778, 0.0313], ["Si", 0.8777, 0.6414, 0.1199], ["Si", 0.7347, 0.8728, 0.5792], ["O", 0.1271, 0.557, 0.4694], ["Si", 0.4714, 0.9878, 0.2037], ["O", 0.1465, 0.1514, 0.4559], ["O", 0.7489, 0.9991, 0.6167], ["Al", 0.9875, 0.8416, 0.18], ["Si", 0.0987, 0.3035, 0.8115], ["Si", 0.3435, 0.8514, 0.7838], ["O", 0.8262, 0.8525, 0.4842], ["O", 0.0542, 0.2628, 0.6935], ["O", 0.8128, 0.7604, 0.1126], ["O", 0.1776, 0.0541, 0.2066], ["Al", 0.544, 0.117, 0.4293], ["O", 0.1512, 0.5763, 0.7065], ["O", 0.8923, 0.5963, 0.9953], ["O", 0.4395, 0.2184, 0.9252], ["Si", 0.7251, 0.257, 0.5458], ["O", 0.9429, 0.1459, 0.5254], ["Al", 0.5558, 0.7469, 0.1749], ["O", 0.0598, 0.4309, 0.8286], ["O", 0.9179, 0.5087, 0.4226], ["Al", 0.3672, 0.6794, 0.3631], ["O", 0.0342, 0.2405, 0.9084], ["O", 0.9945, 0.0983, 0.3139], ["O", 0.7569, 0.5638, 0.5876], ["Si", 0.3244, 0.1975, 0.8572], ["Si", 0.9965, 0.1333, 0.9752], ["Si", 0.0796, 0.144, 0.221], ["Al", 0.9705, 0.2746, 0.5793], ["O", 0.9301, 0.8698, 0.3024], ["O", 0.3476, 0.9287, 0.212], ["O", 0.8383, 0.3305, 0.5275], ["O", 0.5003, 0.2759, 0.6853], ["Si", 0.4794, 0.5964, 0.7184], ["O", 0.1396, 0.8398, 0.1941], ["O", 0.2347, 0.2944, 0.827], ["Si", 0.0261, 0.0846, 0.4453], ["Si", 0.529, 0.3827, 0.6138], ["O", 0.2537, 0.947, 0.8122], ["O", 0.513, 0.2824, 0.1138], ["O", 0.0005, 0.6865, 0.1748], ["O", 0.4141, 0.8559, 0.6665], ["Si", 0.4967, 0.795, 0.5751], ["Al", 0.717, 0.6517, 0.6857], ["O", 0.2575, 0.1183, 0.9403], ["O", 0.2128, 0.7122, 0.3527], ["O", 0.8163, 0.555, 0.1964], ["O", 0.5541, 0.6882, 0.6484], ["O", 0.753, 0.7884, 0.6765], ["Si", 0.4645, 0.1485, 0.6656], ["O", 0.2732, 0.3362, 0.4121], ["Al", 0.1444, 0.6928, 0.218], ["O", 0.9903, 0.4704, 0.6242], ["Si", 0.2458, 0.6606, 0.6787], ["O", 0.619, 0.4587, 0.174], ["O", 0.3544, 0.5402, 0.3799], ["Si", 0.697, 0.0802, 0.7068], ["O", 0.9504, 0.9085, 0.0622], ["O", 0.7438, 0.6156, 0.8225], ["O", 0.6717, 0.1735, 0.4566], ["O", 0.8639, 0.1242, 0.9787], ["O", 0.4091, 0.4805, 0.1284], ["Si", 0.9475, 0.8567, 0.4311], ["O", 0.5584, 0.725, 0.0325], ["O", 0.6409, 0.1465, 0.9944], ["Si", 0.1966, 0.0023, 0.9207], ["O", 0.2639, 0.744, 0.7786], ["Si", 0.2271, 0.941, 0.1592], ["O", 0.4134, 0.6877, 0.22], ["O", 0.7365, 0.2024, 0.6673], ["O", 0.743, 0.0515, 0.8254], ["O", 0.2233, 0.594, 0.1602], ["O", 0.0654, 0.0304, 0.918], ["Si", 0.8372, 0.8544, 0.0154], ["Si", 0.6922, 0.5416, 0.2522], ["Si", 0.0221, 0.48, 0.4924], ["Si", 0.1593, 0.2733, 0.4007], ["O", 0.4315, 0.7533, 0.4675], ["Al", 0.7867, 0.4786, 0.4814], ["O", 0.0289, 0.9549, 0.4754], ["O", 0.4378, 0.405, 0.5221], ["O", 0.7008, 0.4829, 0.3688], ["O", 0.4284, 0.8318, 0.8857], ["O", 0.063, 0.3473, 0.4718], ["O", 0.5636, 0.0714, 0.7122], ["Si", 0.3515, 0.6006, 0.1285], ["Si", 0.502, 0.3968, 0.1804], ["O", 0.4668, 0.0691, 0.095], ["O", 0.128, 0.2602, 0.2709], ["Si", 0.7443, 0.0701, 0.9564], ["O", 0.2129, 0.7293, 0.5681], ["O", 0.4849, 0.6279, 0.8454]]}, "structure_after_r2scan": {"lattice_angstrom": [[11.885, 0.163, -0.037], [0.163, 12.427, -0.101], [-0.037, -0.101, 12.106]], "sites_fractional": [["O", 0.74, 0.9479, 0.0043], ["O", 0.3517, 0.1414, 0.7411], ["O", 0.4996, 0.0607, 0.3131], ["O", 0.0175, 0.7504, 0.4506], ["O", 0.6331, 0.6616, 0.2585], ["O", 0.6415, 0.3607, 0.5528], ["O", 0.9595, 0.621, 0.7911], ["Si", 0.0381, 0.5243, 0.7446], ["O", 0.4698, 0.3659, 0.3071], ["O", 0.6013, 0.8576, 0.5389], ["O", 0.5413, 0.4807, 0.7021], ["O", 0.4485, 0.1379, 0.5331], ["O", 0.364, 0.6017, 0.6604], ["O", 0.5579, 0.8863, 0.1985], ["Si", 0.4625, 0.7117, 0.9481], ["O", 0.3574, 0.6584, 0.0115], ["Si", 0.1354, 0.688, 0.4655], ["Si", 0.8582, 0.6559, 0.8766], ["O", 0.0258, 0.1607, 0.1007], ["O", 0.8572, 0.7859, 0.8999], ["O", 0.2239, 0.9297, 0.0249], ["Si", 0.3832, 0.4133, 0.4008], ["Si", 0.5137, 0.1782, 0.0359], ["Si", 0.8761, 0.6479, 0.1208], ["Si", 0.7353, 0.8705, 0.5751], ["O", 0.1248, 0.5582, 0.468], ["Si", 0.4742, 0.9887, 0.204], ["O", 0.1494, 0.1519, 0.4524], ["O", 0.744, 0.9944, 0.6134], ["Al", 0.9905, 0.8425, 0.1762], ["Si", 0.0936, 0.3048, 0.8157], ["Si", 0.341, 0.8464, 0.7865], ["O", 0.824, 0.8588, 0.475], ["O", 0.0551, 0.2661, 0.6947], ["O", 0.8096, 0.7654, 0.1103], ["O", 0.168, 0.0457, 0.2089], ["Al", 0.5432, 0.1235, 0.4278], ["O", 0.1598, 0.5691, 0.7171], ["O", 0.891, 0.6014, 0.9961], ["O", 0.4354, 0.2174, 0.9314], ["Si", 0.7262, 0.2561, 0.5444], ["O", 0.9457, 0.1485, 0.5282], ["Al", 0.5551, 0.7486, 0.1784], ["O", 0.0544, 0.4304, 0.8323], ["O", 0.9178, 0.5016, 0.4237], ["Al", 0.3689, 0.6715, 0.3645], ["O", 0.0255, 0.2419, 0.9075], ["O", 0.9877, 0.1051, 0.3147], ["O", 0.7585, 0.5579, 0.5912], ["Si", 0.3209, 0.1966, 0.8609], ["Si", 0.9937, 0.1364, 0.9732], ["Si", 0.0746, 0.1423, 0.2208], ["Al", 0.974, 0.2752, 0.578], ["O", 0.933, 0.8789, 0.2967], ["O", 0.3498, 0.9318, 0.2087], ["O", 0.8387, 0.3299, 0.5284], ["O", 0.495, 0.281, 0.6898], ["Si", 0.4848, 0.5965, 0.7202], ["O", 0.1456, 0.8355, 0.1905], ["O", 0.2304, 0.2944, 0.8371], ["Si", 0.0269, 0.0871, 0.4436], ["Si", 0.525, 0.3822, 0.6168], ["O", 0.2545, 0.9467, 0.8108], ["O", 0.5188, 0.2837, 0.1156], ["O", 0.0004, 0.6917, 0.1755], ["O", 0.413, 0.8466, 0.67], ["Si", 0.4971, 0.7868, 0.5779], ["Al", 0.7222, 0.6548, 0.6816], ["O", 0.2565, 0.1154, 0.9392], ["O", 0.2132, 0.7081, 0.3553], ["O", 0.8181, 0.5638, 0.1979], ["O", 0.5608, 0.6845, 0.6514], ["O", 0.7648, 0.7847, 0.6663], ["Si", 0.4605, 0.1575, 0.6647], ["O", 0.2755, 0.3342, 0.4032], ["Al", 0.1468, 0.6935, 0.2184], ["O", 0.9969, 0.4723, 0.6254], ["Si", 0.2433, 0.6596, 0.684], ["O", 0.6251, 0.4594, 0.1751], ["O", 0.3548, 0.5362, 0.3779], ["Si", 0.697, 0.0804, 0.7019], ["O", 0.9524, 0.9043, 0.0574], ["O", 0.7427, 0.6226, 0.82], ["O", 0.6733, 0.1767, 0.452], ["O", 0.8603, 0.123, 0.9784], ["O", 0.4131, 0.4804, 0.13], ["Si", 0.9483, 0.864, 0.4252], ["O", 0.5603, 0.723, 0.0367], ["O", 0.6387, 0.1437, 0.9921], ["Si", 0.1959, 0.0032, 0.9189], ["O", 0.2577, 0.7452, 0.7823], ["Si", 0.226, 0.9388, 0.1575], ["O", 0.4123, 0.686, 0.2214], ["O", 0.7386, 0.1974, 0.6624], ["O", 0.744, 0.0508, 0.8204], ["O", 0.2233, 0.5926, 0.1598], ["O", 0.0624, 0.0343, 0.9142], ["Si", 0.8363, 0.8544, 0.0126], ["Si", 0.6936, 0.5445, 0.2544], ["Si", 0.0256, 0.4777, 0.4936], ["Si", 0.1618, 0.2702, 0.3976], ["O", 0.4312, 0.7427, 0.4712], ["Al", 0.7863, 0.4748, 0.4835], ["O", 0.0295, 0.9598, 0.4709], ["O", 0.4313, 0.4047, 0.5249], ["O", 0.7002, 0.4871, 0.3703], ["O", 0.426, 0.8259, 0.89], ["O", 0.0676, 0.3462, 0.4733], ["O", 0.5612, 0.0786, 0.7082], ["Si", 0.3535, 0.5986, 0.1288], ["Si", 0.5083, 0.3973, 0.1816], ["O", 0.4689, 0.0735, 0.1006], ["O", 0.1273, 0.2543, 0.2688], ["Si", 0.7428, 0.0676, 0.9518], ["O", 0.2019, 0.7237, 0.5747], ["O", 0.4895, 0.6278, 0.8472]]}, "run_times": ["r²SCAN and HSE06 on the channel's crystal in our DFT code (4 atoms): 11 s on 16 vCPUs (Intel Xeon).", "melt, quench and vibrations of the glass with PET-MAD, 6 runs (116 atoms): 2,184 to 2,346 s each on 4 vCPUs (AMD EPYC).", "r²SCAN relaxation of the glass in our DFT code, 6 runs (116 atoms): 107 to 225 s each on 16 vCPUs (AMD EPYC, Intel Xeon).", "levels of the glass in our DFT code, once with HSE06 and twice with dielectric-dependent PBE0, 6 runs (116 atoms): 189 to 423 s each on 16 vCPUs (AMD EPYC).", "melt and quench of the insulator on the channel with PET-MAD, 10 runs (293 atoms): 692 to 1,812 s each on 16 vCPUs (AMD EPYC, Intel Xeon).", "r²SCAN relaxation of the stack in our DFT code, 10 runs (383 atoms): 244 to 848 s each on 16 vCPUs (AMD EPYC, Intel Xeon)."]}